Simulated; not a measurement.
{"formula": "Cs2Te2O5", "space_group": "Pbca", "property": "Bader charges", "method": {"name": "r²SCAN, with Bader's analysis of the density", "program": "our DFT code", "known_error": "In our tests on over 100 crystals, our DFT code's and VASP's mean charges of an element differed by 0.01 e in the median, and by about 0.3 e at most, in perchlorates, where our DFT code's match a calculation with all the electrons."}, "notes": ["A Bader charge is not an oxidation state: in a salt it's usually smaller, and in an alloy it also counts how the atoms share the space.", "Our own script averages the atoms' charges, and gives any maximum of the density on a bond between two like atoms of a non-metal or metalloid to those atoms.", "The values leave out spin–orbit coupling.", "The remaining notes are on the crystal's structure and ground state.", "The gap in r²SCAN is typically 20 to 30% too narrow, by our tests.", "With spin–orbit coupling a gap in r²SCAN is usually too narrow, so it needn't be nearer the real one than the gap without."], "caution": "The crystal's structure or ground state is in some doubt; see the notes after the results.", "values": {"mean_charges_e": {"Cs": 0.87, "Te": 2.26, "O": -1.25}, "mean_basin_volumes_Å3": {"Cs": 34.2, "Te": 21.3, "O": 17.5}}, "structure": {"cell": {"a": 10.828, "b": 12.108, "c": 12.102}, "sites": [["Cs", "8c", 0.2153, 0.0044, 0.0047], ["Cs", "8c", 0.2485, 0.2473, 0.7528], ["Te", "8c", 0.0003, 0.2386, 0.4904], ["Te", "8c", 0.0041, 0.012, 0.2614], ["O", "8c", 0.0122, 0.6499, 0.6133], ["O", "8c", 0.0138, 0.6153, 0.3501], ["O", "8c", 0.0292, 0.611, 0.1109], ["O", "8c", 0.1685, 0.2289, 0.5063], ["O", "8c", 0.1727, 0.0016, 0.2713]], "relaxed_in": "r²SCAN", "starting_structure": "a calculated one from the Materials Project"}, "ground_state": {"method": "r²SCAN", "program": "our DFT code", "energy_above_hull_meV_per_atom": 0, "magnetic_order": "none"}, "notes_on_the_results": {"notes": ["The remaining notes are on the crystal's structure and ground state.", "The ground state's band edges weren't searched for again with spin–orbit coupling, so its gap with that may be too wide."]}, "run_times": {"this_property": ["Our DFT code, r²SCAN single point with Bader charges (72 atoms, 36 k-points): 61 s on 16 vCPUs (AMD EPYC)."]}}